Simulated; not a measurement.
{"formula": "LaMnInS3", "space_group": "Pnma", "property": "magnetic ground state among collinear orders", "method": {"name": "r²SCAN", "program": "dft", "known_error": "On insulators without a U in our tests, it told rightly whether a magnet has a net moment or is an antiferromagnet in 124 of 135, missed measured ordered moments by 0.4 μB on average, and gave an order to 9 of 22 that really have none. Its competing phases and elements may have used any of our builds. Put on one zero, their energies agreed within 0.13 meV per atom in nine of ten, but about one magnetic run in fifty ended in another state."}, "notes": ["The moments are spins alone, and a site's is that within a sphere whose radius is about 0.4 of its atom's shortest bond."], "caution": "Some of these results are doubtful; see the notes after them.", "structure": {"cell": {"a": 11.667, "b": 4.254, "c": 11.91}, "sites": [["La", "4c", 0.0115, 0.25, 0.1728], ["Mn", "4c", 0.2578, 0.25, 0.8119], ["In", "4c", 0.161, 0.25, 0.525], ["S", "4c", 0.1076, 0.25, 0.9451], ["S", "4c", 0.2713, 0.25, 0.2135], ["S", "4c", 0.4596, 0.25, 0.8388]], "relaxed_in": "r²SCAN", "starting_structure": "a calculated one from the Open Quantum Materials Database"}, "values": {"magnetic_order": "antiferromagnetic", "kind_of_order_is_decided_in_this_method": true, "net_moment_μB_per_formula_unit": 0.0, "site_moments_μB": {"Mn": [4.05, -4.05]}, "list_of_orders": [{"order": "the ground state's order (spins opposed in all of the Mn–Mn pairs at 4.27 Å, all at 6.03 Å and half at 6.34 Å)", "energy_meV_per_magnetic_atom": -73}, {"order": "spins opposed in all of the Mn–Mn pairs at 4.27 Å, half at 6.03 Å and half at 6.34 Å", "energy_meV_per_magnetic_atom": -73}, {"order": "spins opposed in all of the Mn–Mn pairs at 4.27 Å, none at 6.03 Å and half at 6.34 Å", "energy_meV_per_magnetic_atom": -73}, {"order": "spins opposed in none of the Mn–Mn pairs at 4.27 Å, none at 6.03 Å and all at 6.34 Å", "energy_meV_per_magnetic_atom": -26}, {"order": "parallel spins", "energy_meV_per_magnetic_atom": 0}]}, "ground_state": {"method": "r²SCAN", "program": "dft", "energy_above_hull_meV_per_atom": 68}, "notes_on_the_results": {"notes": ["By their coarse meshes of k-points, the list's energies can be several meV off.", "Spins are opposed in all of the Mn–Mn pairs at 4.25 Å and in all at 6.02 Å. The spins form (210) layers 1.6 to 1.8 Å apart, two up and two down.", "This is the lowest state found from 12 collinear starts. The list's distances and energies, per Mn, are from rougher runs with fewer k-points, on the structure relaxed from parallel spins. With the two compared states relaxed and with the full k-points, this state lies 78 meV per Mn below parallel spins. The list leaves out further states, from −24 up.", "In its magnetic order, a distortion shifts atoms by up to 0.03 Å, which is averaged out in the structure that is given.", "Without a U, the gap in r²SCAN of a compound with moments on an open d shell can be several times too narrow."]}}